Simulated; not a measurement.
{"formula": "PbSn2GeTe4", "space_group": "P2/m", "property": "effective masses", "method": {"name": "r²SCAN+rVV10 without spin–orbit coupling or phonons, as the bare bands' conductivity masses, averaged over each edge's carriers at 300 K", "program": "The DFT code and BoltzTraP2 26.3.1"}, "notes": ["A carrier's mass is the harmonic mean over directions.", "The distance to the next band is the least at one k-point, among the states within 0.1 eV of the edge.", "Spin–orbit coupling on its heavy atoms can change the masses markedly.", "Coordinates of k are in the reciprocal axes of the conventional cell.", "The remaining notes are on the crystal's structure and ground state.", "The ground state's two gaps alone don't show whether spin–orbit coupling has inverted the bands.", "Without spin–orbit coupling, the gap in r²SCAN+rVV10 of a compound of Pb, Bi or Po can be far wider than the real one, as it is in PbTe and Bi₂Te₃."], "caution": "Some of these results are doubtful; see the notes after them.", "structure": {"cell": {"a": 7.684, "b": 4.438, "c": 7.716, "beta": 109.43}, "sites": [["Pb", "1a", 0, 0, 0], ["Sn", "1e", 0.5, 0.5, 0], ["Sn", "1g", 0.5, 0, 0.5], ["Ge", "1f", 0, 0.5, 0.5], ["Te", "2m", 0.2412, 0, 0.7358], ["Te", "2n", 0.2496, 0.5, 0.2615]], "relaxed_in": "r²SCAN+rVV10", "starting_structure": "a calculated one from the Alexandria database"}, "values": {"electron_mass_mₑ": 0.15, "electron_masses_by_direction_mₑ": {"at 19° from c": 0.1, "at 19° from the normal to the bc plane": 0.16, "along b": 0.28}, "electron_density_of_states_mass_mₑ": 0.45, "effective_density_of_conduction_states_at_300_K_per_cm3": 7.6e+18, "conduction_bottom_at": "Γ", "distance_to_the_next_conduction_band_eV": 0.0, "hole_mass_mₑ": 0.059, "hole_masses_by_direction_mₑ": {"along b": 0.051, "at 10° from c": 0.061, "at 10° from the normal to the bc plane": 0.067}, "hole_density_of_states_mass_mₑ": 0.063, "effective_density_of_valence_states_at_300_K_per_cm3": 3.9e+17, "valence_top_at": "Γ", "distance_to_the_next_valence_band_eV": 0.25}, "ground_state": {"method": "r²SCAN+rVV10", "program": "dft", "energy_above_hull_meV_per_atom": 37, "magnetic_order": "none"}, "notes_on_the_results": {"notes": ["Spin–orbit coupling may invert these bands, which would make these masses false.", "With spin–orbit coupling the conduction bottom is at the zone-boundary point k = (0.5, 0.5, −0.5), so the electrons' masses may differ from these.", "A check of the slopes at some points suggests that the interpolation makes the electrons about 12% too heavy."], "on_the_method": {"known_error": "Spin–orbit coupling takes much of this crystal's gap, so these masses can be far off, which our tests don't cover."}}, "run_times": {"this_property": ["r²SCAN+rVV10 single point with band energies, 5 runs (8 atoms, 96 k-points): from 5 s (bands at 72 k-points) to 20 s (bands at 320 k-points) on 16 vCPUs, summing to 79 s.", "r²SCAN+rVV10 single point with band energies (8 atoms, 96 k-points, bands at 18 k-points): 15 s on 4 vCPUs (Intel Xeon).", "BoltzTraP2, band interpolation and Boltzmann transport (8 atoms, 8 bands, 601 irreducible k-points): 28 s on 4 vCPUs (AMD EPYC).", "Together these used 24 vCPU-minutes."]}}